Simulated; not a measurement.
{"formula": "UOIBr", "space_group": "Pc", "property": "one free layer's structure and bands, and the energy to peel it off the crystal", "method": {"name": "r²SCAN+rVV10, with HSE06 for the gap that is marked so", "program": "dft", "known_error": "Layers with moments or a Hubbard U are all but untested against measurement, and in our tests of r²SCAN+rVV10 on others its exfoliation energies lay within the wide scatter of measurements for three crystals and 35% under the one measurement for a fourth, the gaps of 11 monolayers were on average a fifth narrower than tunnelling spectra give on a substrate (which itself narrows them), and the ionisation energies of three dichalcogenides were within 0.15 eV of the usual values on a substrate, so that with the narrow gaps their affinities came out 0.4 to 0.6 eV too large, while wide-gap BN's ionisation energy was 1.5 eV too small. Those tests were all without HSE06."}, "notes": ["The f electrons may fill other orbitals in each run in HSE06 or with spin–orbit coupling, which isn't checked, so those gaps are less sure.", "The layer is polar, so its ionisation energies and affinities are for its lower face and then its upper one, by the heights in its structure.", "The layer's other figures leave out spin–orbit coupling.", "The free layer keeps the order of spins that it has within the crystal, and no other was tried.", "The shortest contact between the crystal's layers is I–Br.", "The layer was relaxed with about 14 Å of vacuum between its images, keeping its symmetry, and wasn't tested for distortions or unstable vibrations. Its cell is converged to about 0.3% by its stress, with any steps made between relaxations in fixed cells.", "The space group and the ground state are the bulk crystal's, as are the sizes of the errors in the later notes, though their warnings about the method hold for the layer too.", "The remaining notes are on the crystal's structure and ground state.", "A partly filled 5f shell has several states in r²SCAN, and a calculation can end in one that is up to 0.1 eV per atom above the lowest, with another gap and another ranking of the magnetic orders. An order of the 5f electrons can distort a crystal far more here than it really does: in our tests it strained a cubic one by 3.5%.", "The ground state's moments on uranium are the spins alone, without the orbital moments that spin–orbit coupling brings. The real moments on uranium, and their order, may be quite different, or they may vanish.", "r²SCAN puts the filled 5f levels of uranium too high and the empty ones too low, so the real gap may be much wider than r²SCAN's, as it was by 1.5 to 2 eV in our tests of three dioxides.", "With spin–orbit coupling a gap in r²SCAN+rVV10 is usually too narrow, so it needn't be nearer the real one than the gap without.", "r²SCAN+rVV10 can choose the wrong magnetic order, or give one to a crystal that really has none."], "caution": "Some of these results are doubtful; see the notes after them.", "values": {"exfoliation_energy_meV_per_Å2": 15.8, "exfoliation_energy_meV_per_atom": 53, "layer_band_gap_eV": 0.52, "layer_gap_is_direct": true, "layer_valence_top_at": "Γ", "layer_conduction_bottom_at": "Γ", "layer_band_gap_hse06_eV": 1.92, "layer_band_gap_with_spin_orbit_eV": 0.32, "layer_ionisation_energy_eV": [5.64, 5.8], "layer_electron_affinity_eV": [5.12, 5.28], "layer_step_in_vacuum_level_eV": 0.16, "layer_magnetic_order": "ferromagnetic", "layer_net_moment_μB_per_formula_unit": 2.0, "layer_thickness_between_outermost_nuclei_Å": 4.39, "layer_strain_when_freed_percent": 0.0, "layer_spacing_in_the_crystal_Å": 7.66, "shortest_contact_between_layers_Å": 3.96}, "structure": {"free_layer": {"layer_group_in_its_standard_setting": "pb11", "cell": {"a": 3.891, "b": 6.926, "gamma": 90.0}, "columns": ["element", "x", "y", "height_Å", "moment_within_its_sphere_μB"], "atoms": [["U", 0.2677, 0.0922, 0.14, 1.58], ["U", 0.7323, 0.5922, 0.14, 1.58], ["O", 0.2609, 0.7337, 0.13, -0.06], ["O", 0.7391, 0.2337, 0.13, -0.06], ["I", 0.2417, 0.4063, -2.196, -0.03], ["I", 0.7583, 0.9063, -2.196, -0.03], ["Br", 0.237, 0.4078, 2.196, -0.02], ["Br", 0.763, 0.9078, 2.196, -0.02]], "relaxed_in": "r²SCAN+rVV10"}, "bulk_crystal": {"cell": {"a": 7.994, "b": 3.891, "c": 6.926, "beta": 106.53}, "sites": [["U", "2a", 0, 0.233, 0], ["O", "2a", 0.0005, 0.2396, 0.6414], ["I", "2a", 0.304, 0.2575, 0.4139], ["Br", "2a", 0.7311, 0.2618, 0.2272]], "relaxed_in": "r²SCAN+rVV10", "starting_structure": "a calculated one from the Alexandria database"}}, "ground_state": {"method": "r²SCAN+rVV10", "program": "dft", "energy_above_hull_meV_per_atom": 0, "magnetic_order": "ferromagnetic", "kind_of_order_is_decided_in_this_method": false}, "notes_on_the_results": {"notes": ["Where the edges lie is less sure than the gap, since other valleys may come close.", "In HSE06, by the DFT code, at the same positions and without spin–orbit coupling or a dipole correction, the layer's gap is 1.92 eV. The crystal's gap in HSE06 is 1.83 eV.", "In the DFT code's r²SCAN+rVV10, with no dipole correction, the layer's gap is 0.32 eV with spin–orbit coupling and 0.52 eV without. The gaps alone don't show whether it has inverted the bands. The run with the coupling was started with the spins along the layer's normal.", "The layer keeps about the crystal's gap, which suggests that its f electrons fill the same orbitals. If they don't, the exfoliation energy may be far off.", "The remaining notes are on the crystal's structure and ground state.", "The crystal's relaxation began in space group R3m with 4 atoms in the primitive cell, and didn't keep that symmetry."]}, "run_times": {"this_property": ["r²SCAN+rVV10 single point, 8 runs (16 atoms, spin-polarised): from 27 s to 97 s (both of those: 100 k-points) on 16 vCPUs, summing to 8.0 min.", "r²SCAN+rVV10 single point (8 atoms, 40 k-points, spin-polarised, cell with vacuum): 63 s on 4 vCPUs (Intel Xeon).", "r²SCAN+rVV10 relaxation in a fixed cell, 3 runs (16 atoms, 20 k-points, spin-polarised, cell with vacuum): from 64 s (5 steps) to 96 s (6 steps) on 16 vCPUs (Intel Xeon), summing to 3.9 min.", "r²SCAN+rVV10 single point with band energies, 5 runs (8 atoms, spin-polarised, cell with vacuum): from 29 s (24 k-points, bands at 16 k-points) to 39 s (40 k-points, bands at 86 k-points) on 16 vCPUs (Intel Xeon), summing to 2.9 min.", "HSE06 single point with band energies, 2 runs (8 atoms, 18 k-points, bands at 2 k-points, spin-polarised): 14 min each on 16 vCPUs (Intel Xeon).", "PBEsol+U single point, 4 runs (8 atoms, spin-polarised): from 19 s (12 k-points) to 3.1 min (8 k-points, cell with vacuum) on 4 vCPUs (Intel Xeon), summing to 5.7 min.", "PBEsol+U search for the lowest filling of the orbitals, 2 runs (8 atoms, spin-polarised, light settings): 3.8 min (12 k-points) and 5.2 min (8 k-points, cell with vacuum) on 4 vCPUs (Intel Xeon).", "HSE06 single point, 2 runs (8 atoms, 48 k-points, spin-polarised): 6.6 to 9.3 min each on 16 vCPUs (Intel Xeon).", "r²SCAN+rVV10+SOC single point with band energies, 2 runs (8 atoms, 24 k-points, cell with vacuum): 35 s (with a search for the band edges over many further k-points) and 59 s (bands at 16 k-points) on 16 vCPUs (Intel Xeon).", "Together these used 17 vCPU-hours."]}}